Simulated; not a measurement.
{"film": "amorphous In–Zn oxide (In:Zn = 1:1)", "defect": "two H in an oxygen vacancy", "method": "Plane-wave PAW DFT in VASP 6.6.1, with the potentials In_d, Ga_d_GW, Zn, O and H, at 450 eV, in a periodic amorphous cell of about 72 metal atoms, made self-consistent at the one k-point (¼, ¼, ¼). Each run begins with a rough one in PBEsol, which in a charged cell gives a BRMIX warning, as it starts from neutral atoms. Every run is a single point at a structure that r²SCAN relaxed in our DFT code, in a cell that a learned potential had quenched. A defect's structure is a minimum from a search about one site. It needn't be the lowest there, nor its charge the stable one. The cell has one defect for about 100 O, and a uniform background cancels any charge. Its O are matched to the perfect film's by the least movement, which also names any vacant site, and a distance from the defect is from the nearest of that site and its H. r²SCAN and LAK are meta-GGAs, and HSE06 is a screened hybrid. A shift is a core electron's binding energy, as XPS sees it, less its element's mean in the perfect cell. An initial-state shift has no hole, and is that of the depth of r²SCAN's 1s level, for the metals too. A shift with the hole comes from the cost in total energy of taking an electron from one atom's O 1s, In 3d, Ga 2p or Zn 2p shell and out of the cell, while the valence electrons relax, without spin, and the atoms and the other core electrons are held. That cost less the 1s level's depth is set against its mean over eight O, or two atoms of that metal, drawn at random from the perfect cell, and the difference is added to the initial-state shift. A defect's cell is aligned with the perfect one on the levels of the half of the atoms that lie furthest from the defect. The atoms described are any hydroxyl's O, the nearest metal to any H on metal and, where electrons are trapped, the nearby metal or pair of metals whose spheres gain most s electrons in r²SCAN. Beside an H, those must also match the metals that hold the electrons in our DFT code. If that leaves no O or no metal, the most changed one is added, which is that within 4 Å whose 1s level the defect moves most, up or down. In, Ga and Zn count as bonded to O within 2.65, 2.35 and 2.5 Å, and to H within 2.45, 2.2 and 2.25, and H to O within 1.3. Sites with no such form, which can be most of them, give no value. Two sites that lead to one form count once, and a quantity is over those that have it in all its methods.", "film's_making": "The film is modelled by 7 cubic, periodic and stoichiometric cells of 162 atoms, with no surface and no hydrogen of their own. A learned potential cooled each from a melt, at 10 K/ps from 1,900 to 700 K, at no pressure. 5 more of this film's cells were dropped for beginning to crystallise. r²SCAN relaxed the cells to zero pressure, though a cube keeps a shear stress of about 1 GPa, and aged them: it put a vacancy (neutral, and +2) or a proton at each O, or a hydride beside each metal atom, relaxed, undid that and relaxed again, and kept any form that was over 0.04 eV lower with no O–O or metal–metal bond. A wider search can still find lower ones. A sputtered or ALD film isn't made so, and its structure may differ.", "known_errors": "An initial-state shift can have the wrong sign beside a defect: in our first 450 or so defects, r²SCAN's hole added 0.4 to 1.0 eV at a hydroxyl, and took 0.3 to 1.0 eV from a metal with trapped electrons, 0.2 ± 0.1 from a hydride's metal and 0.1 ± 0.2 from an O beside a vacancy. Beside a charged defect that was alone, with no free carriers, the shifts would be roughly 0.2 eV higher for each positive charge and lower for each negative one, which can be 100% of them, and that isn't added. The few drawn atoms leave the zero of the shifts with a hole unsure by about 0.04 eV, or 8% of a shift of 0.5 eV. In five defects' cells, a cutoff of 600 eV or four k-points moved r²SCAN's shifts by at most 0.01 eV, or 2% of their mean size. Between gases, such shifts were within about 5% of those of PySCF with all electrons, though each metal had only two or three gases. No larger cell was tried, and no second code has repeated a film.", "lab_check": "Against hydroxyls' measured O 1s shifts in eight crystalline hydroxides and oxyhydroxides, r²SCAN's were 14% (0.16 eV) off on average, mostly too small, which passes our bar of 25%. LAK's and HSE06's were 12% off. In amorphous InGaZnO₄, ZnGa₂O₄ and ZnAl₂O₄, seven separations of O 1s from a metal's line, less the same in that metal's own oxide, were 92% (0.23 eV) off in r²SCAN, which misses that bar, though the sources themselves scatter by 0.1 to 0.3 eV. The shifts of metal–metal bonds in GaSe and InSe had the right sign and were 33% too small, but are too few for a test. No shift at a vacancy or a hydride was checked.", "summary_of": "XPS shifts", "density_g/cm³": 6.32, "cells": 7, "the In 3d shift of the nearest metal to an H on metal at charge +2, with the hole, in eV": {"values": 4, "how_many_of_those_are_of_a_form_that": {"leaves a lasting rearrangement of the film": 1}, "mean": {"r²SCAN": 0.23, "LAK": 0.24, "HSE06": 0.24}, "standard_deviation": {"r²SCAN": 0.21, "LAK": 0.2, "HSE06": 0.24}, "least": {"r²SCAN": 0.0, "LAK": 0.01, "HSE06": -0.03}, "most": {"r²SCAN": 0.48, "LAK": 0.47, "HSE06": 0.52}}, "the In 3d shift of the nearest metal to an H on metal at charge 0, with the hole, in eV": {"values": 8, "how_many_of_those_are_of_a_form_that": {"leaves a lasting rearrangement of the film": 4, "relaxes to another structure in HSE06": 1}, "mean": {"r²SCAN": -0.01, "LAK": 0.0, "HSE06": -0.02}, "standard_deviation": {"r²SCAN": 0.13, "LAK": 0.12, "HSE06": 0.13}, "least": {"r²SCAN": -0.2, "LAK": -0.18, "HSE06": -0.2}, "most": {"r²SCAN": 0.18, "LAK": 0.17, "HSE06": 0.18}}, "the O 1s shift of a hydroxyl's O at charge +2, with the hole, in eV": {"values": 7, "how_many_of_those_are_of_a_form_that": {"relaxes to another structure in HSE06": 1, "leaves a lasting rearrangement of the film": 1}, "mean": {"r²SCAN": 1.5, "LAK": 1.66, "HSE06": 1.53}, "standard_deviation": {"r²SCAN": 0.2, "LAK": 0.2, "HSE06": 0.21}, "least": {"r²SCAN": 1.31, "LAK": 1.47, "HSE06": 1.35}, "most": {"r²SCAN": 1.88, "LAK": 2.03, "HSE06": 1.92}}, "the O 1s shift of the most changed O within 4 Å at charge 0, with the hole, in eV": {"values": 7, "how_many_of_those_are_of_a_form_that": {"leaves a lasting rearrangement of the film": 3, "relaxes to another structure in HSE06": 1}, "mean": {"r²SCAN": 0.01, "LAK": 0.01, "HSE06": 0.01}, "standard_deviation": {"r²SCAN": 0.21, "LAK": 0.2, "HSE06": 0.21}, "least": {"r²SCAN": -0.19, "LAK": -0.19, "HSE06": -0.18}, "most": {"r²SCAN": 0.42, "LAK": 0.41, "HSE06": 0.44}}, "the Zn 2p shift of the nearest metal to an H on metal at charge 0, with the hole, in eV": {"values": 5, "how_many_of_those_are_of_a_form_that": {"leaves a lasting rearrangement of the film": 2, "relaxes to another structure in HSE06": 1}, "mean": {"r²SCAN": 0.13, "LAK": 0.09, "HSE06": 0.1}, "standard_deviation": {"r²SCAN": 0.22, "LAK": 0.25, "HSE06": 0.22}, "least": {"r²SCAN": -0.17, "LAK": -0.27, "HSE06": -0.21}, "most": {"r²SCAN": 0.34, "LAK": 0.34, "HSE06": 0.32}}, "the change from the perfect film in the mean initial-state shift of the O other than a hydroxyl's within 4 Å of the defect at charge +2, in eV": {"values": 7, "how_many_of_those_are_of_a_form_that": {"relaxes to another structure in HSE06": 1, "leaves a lasting rearrangement of the film": 1}, "mean": {"r²SCAN": 0.11}, "standard_deviation": {"r²SCAN": 0.07}, "least": {"r²SCAN": -0.01}, "most": {"r²SCAN": 0.17}}, "the change from the perfect film in the mean initial-state shift of the O within 4 Å of the defect at charge 0, in eV": {"values": 7, "how_many_of_those_are_of_a_form_that": {"leaves a lasting rearrangement of the film": 3, "relaxes to another structure in HSE06": 1}, "mean": {"r²SCAN": -0.02}, "standard_deviation": {"r²SCAN": 0.09}, "least": {"r²SCAN": -0.16}, "most": {"r²SCAN": 0.12}}, "the change from the perfect film in the number of the cell's O other than a hydroxyl's with an initial-state shift of over +0.8 eV at charge +2": {"values": 7, "how_many_of_those_are_of_a_form_that": {"relaxes to another structure in HSE06": 1, "leaves a lasting rearrangement of the film": 1}, "mean": {"r²SCAN": 0.43}, "standard_deviation": {"r²SCAN": 0.79}, "least": {"r²SCAN": 0.0}, "most": {"r²SCAN": 2.0}}, "the change from the perfect film in the number of the cell's O with an initial-state shift of over +0.8 eV at charge 0": {"values": 7, "how_many_of_those_are_of_a_form_that": {"leaves a lasting rearrangement of the film": 3, "relaxes to another structure in HSE06": 1}, "mean": {"r²SCAN": -0.14}, "standard_deviation": {"r²SCAN": 0.38}, "least": {"r²SCAN": -1.0}, "most": {"r²SCAN": 0.0}}}